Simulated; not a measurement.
{"formula": "Ni7PdPt3", "space_group": "P1", "property": "plasma frequency and Fermi velocity", "method": {"name": "r²SCAN", "program": "The DFT code and BoltzTraP2 26.3.1", "known_error": "In our tests on 28 metals, its plasma frequencies missed the measured ones by 13% in the median and were mostly too high, most of all in the magnets Fe and FeSn, at 1.7 and 2.6 times the measured."}, "notes": ["The sums over the Fermi surface are at 300 K, without spin–orbit coupling. The plasma frequency is Drude's, unscreened. All electrons are taken to have one mean free path λ, which isn't calculated. Correlations that make electrons heavier are left out.", "These are the figures of the magnetic order that is given, and can change much with that order.", "The remaining notes are on the crystal's structure and ground state.", "r²SCAN can give a metal moments that are too large, or that the real one lacks, and can choose the wrong order."], "caution": "Some of these results are doubtful; see the notes after them.", "values": {"plasma_frequency_eV": 4.85, "rms_fermi_velocity_1e5_m_per_s": 3.19, "resistivity_times_mean_free_path_1e-16_ohm_m2": 9.12, "lowest_plasma_frequency_eV": 4.63, "highest_plasma_frequency_eV": 5.03, "resistivity_times_mean_free_path_along_best_axis_1e-16_ohm_m2": 8.58, "resistivity_times_mean_free_path_along_worst_axis_1e-16_ohm_m2": 9.94, "spin_polarisation_of_current_percent": 46}, "structure": {"cell": {"a": 4.478, "b": 5.787, "c": 5.847, "alpha": 107.29, "beta": 104.66, "gamma": 96.64}, "sites": [["Ni", "1a", 0, 0, 0], ["Ni", "1a", 0.0905, 0.8199, 0.3632], ["Ni", "1a", 0.1856, 0.6386, 0.7267], ["Ni", "1a", 0.3609, 0.2744, 0.4611], ["Ni", "1a", 0.4562, 0.0922, 0.8146], ["Ni", "1a", 0.7319, 0.5489, 0.9144], ["Ni", "1a", 0.8283, 0.366, 0.2763], ["Pd", "1a", 0.2763, 0.4492, 0.0947], ["Pt", "1a", 0.5417, 0.9179, 0.1693], ["Pt", "1a", 0.6415, 0.7239, 0.5553], ["Pt", "1a", 0.9122, 0.192, 0.6376]], "relaxed_in": "r²SCAN", "starting_structure": "a calculated one from the Alexandria database"}, "ground_state": {"method": "r²SCAN", "program": "dft", "energy_above_hull_meV_per_atom": 34, "magnetic_order": "ferromagnetic"}, "notes_on_the_results": {"notes": ["The plasma frequency is 5.03 eV at 19° from [01−1], 4.89 at 7° from a and 4.63 at 18° from the normal to the ac plane, with a root mean square of 4.85.", "The resistivity times λ is 8.58 × 10⁻¹⁶ Ω m² at 18° from c, 8.93 at 6° from a and 9.94 at 16° from the normal to the ac plane, with a harmonic mean of 9.12.", "The mean plasma frequency is 4.15 eV for the majority spin and 2.52 eV for the minority spin, which add in squares. In these sums the two spins have 0.15 and 0.95 states per eV and atom, with root-mean-square velocities of 7.48 and 1.78 × 10⁵ m/s. With one relaxation time, the current's spin polarisation is 46%, in favour of the majority spin.", "A check of the slopes at some points suggests that the interpolation makes the plasma frequency about 4% too low."]}, "run_times": {"this_property": ["r²SCAN single point with band energies, 67 runs (11 atoms, 672 k-points, spin-polarised): from 98 s (bands at 250 k-points) to 7.5 min (bands at 353 k-points) on 16 vCPUs, summing to 3.6 h.", "BoltzTraP2, band interpolation and Boltzmann transport, 3 runs (11 atoms): from 24 s (21 bands, 309 irreducible k-points) to 41 s (22 bands, 2,185 irreducible k-points) on 4 vCPUs (Intel Xeon), summing to 94 s.", "BoltzTraP2, band interpolation and Boltzmann transport, 2 runs (11 atoms): 94 s (23 bands, 6,004 irreducible k-points) and 8.1 min (22 bands, 12,676 irreducible k-points) on 32 vCPUs (AMD EPYC).", "Together these used 62 vCPU-hours."]}}